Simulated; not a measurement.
{"material": "amorphous Ta₀.₇Sm₀.₃O₂.₂ on 4H-SiC", "family": "amorphous insulators on GaN and silicon carbide", "design": {"channel": "4H-SiC", "host": "Ta", "guest": "Sm", "share": 0.3, "nitrogen": 0}, "what": "one periodic stack of amorphous Ta₀.₇Sm₀.₃O₂.₂ and 4H-SiC(0001), with two interfaces", "formula": "Sm9Ta21C120H24O78Si120", "method": "Quenched from the melt with the learned potential PET-MAD, and partly relaxed in r²SCAN (our DFT code) with the channel's inner planes held. The barriers use this stack's line-up, HSE06 edges for the channel, and dielectric-dependent PBE0 edges for the vibrating glass. The channel is two mirrored halves, whose backs are capped with hydrogen and face each other across a gap.", "check_against_measurements": {"summary": "Barriers for holes were compared with 18 photoemission values from three groups, mostly of simple oxides on GaN. A change of insulator within one group's values was 0.63 eV off, against 1.03 eV for predicting no change, but among the metal oxides alone it was hardly better than predicting no change. Barriers for electrons failed the same check (1.6 eV off, no better than no change), and oxynitrides, the interface's own dipole and the other properties are unchecked.", "properties": {"barrier for holes": {"bar": "missed, with an error in a change of 0.63 eV, where 0.5 was allowed and predicting no change gives 1.03", "least_change_taken_as_resolved": "0.65 eV"}}, "failed": {"barrier for electrons": "an error in a change of 1.63 eV, against a bar of 0.50 and 1.60 for predicting no change"}}, "known_limit": "Against 12 measured cases on GaN and SiC, ten of this method's conduction edges were within about 0.8 eV, as often high as low. MgO's was about 3 eV too low, and that of an oxide of Al and Ti 1.5 eV too high. So a change in the barrier for electrons between insulators was no better than predicting none. Where our DFT code holds a lanthanide's 4f shell in the core, it uses pslibrary's PAW files with an added f projector. That projector was set by agreement with VASP, so a repeat in VASP isn't wholly independent.", "caveats": ["The learned potential treated Sm as Y. DFT has Sm with its 4f shell in the core, so the edges leave out any 4f levels.", "By our own rule, a cell is partly crystallised if its cations' strongest Bragg peak is over half a perfect crystal's. Glassy ones have 0.15 to 0.4 of it, and some lie between.", "The hybrid's gaps of these glasses can miss those of real films by about 2 eV either way. Silica's is 9.9 eV against a measured 8.9 (Afanas'ev and Stesmans, 2000), and MgO's barriers on GaN are 2.3 eV for holes and 0.1 for electrons, against a measured 1.2 and 2.8 (Supardan and colleagues, 2019)."], "quench_ps": 13.8, "partly_crystallised": false, "strongest_bragg_peak_of_the_cations": 0.435, "barriers_ev": {"electrons": 0.636, "holes": 1.943}, "r2scan_gap_at_one_k_point_ev": 2.728, "largest_force_left_ev_angstrom": 0.287, "structure_from_learned_potential": {"lattice_angstrom": [[9.228, 5.328, 0.0], [-9.228, 5.328, 0.0], [0.0, 0.0, 46.706]], "sites_fractional": [["Si", 0.0052, 0.5074, 0.5858], ["Si", 0.1698, 0.8365, 0.5871], ["Si", 0.0, 0.9985, 0.5866], ["Si", 0.1711, 0.3393, 0.5872], ["Si", 0.3386, 0.6693, 0.5865], ["Si", 0.3355, 0.1643, 0.5889], ["Si", 0.502, 0.5017, 0.5858], ["Si", 0.6712, 0.8383, 0.5863], ["Si", 0.4988, 0.9987, 0.5865], ["Si", 0.6701, 0.3358, 0.5877], ["Si", 0.8287, 0.6608, 0.5859], ["Si", 0.8388, 0.1685, 0.5874], ["C", 0.1736, 0.6722, 0.5732], ["C", 0.3349, 0.0015, 0.573], ["C", 0.1693, 0.1685, 0.5751], ["C", 0.3362, 0.5023, 0.5729], ["C", 0.5032, 0.8351, 0.573], ["C", 0.501, 0.333, 0.5742], ["C", 0.6669, 0.6691, 0.5729], ["C", 0.8366, 0.0025, 0.5728], ["C", 0.6688, 0.1671, 0.5748], ["C", 0.8343, 0.4991, 0.5724], ["C", 0.9994, 0.8307, 0.5738], ["C", 0.0033, 0.3364, 0.5735], ["Si", 0.1682, 0.668, 0.5329], ["Si", 0.3335, 0.0004, 0.5329], ["Si", 0.1674, 0.1672, 0.5336], ["Si", 0.3336, 0.5004, 0.5327], ["Si", 0.5003, 0.8335, 0.5327], ["Si", 0.4998, 0.3327, 0.5333], ["Si", 0.6666, 0.6672, 0.5326], ["Si", 0.8338, 0.0005, 0.5327], ["Si", 0.6671, 0.1669, 0.5335], ["Si", 0.8332, 0.4995, 0.5326], ["Si", 0.9998, 0.8326, 0.5331], ["Si", 0.0004, 0.3336, 0.5331], ["C", 0.1667, 0.5, 0.5195], ["C", 0.3333, 0.8333, 0.5195], ["C", 0.1667, 1.0, 0.5195], ["C", 0.3333, 0.3333, 0.5195], ["C", 0.5, 0.6667, 0.5195], ["C", 0.5, 0.1667, 0.5195], ["C", 0.6667, 0.5, 0.5195], ["C", 0.8333, 0.8333, 0.5195], ["C", 0.6667, 1.0, 0.5195], ["C", 0.8333, 0.3333, 0.5195], ["C", 0.0, 0.6667, 0.5195], ["C", 0.0, 0.1667, 0.5195], ["Si", 0.1667, 0.5, 0.4789], ["Si", 0.3333, 0.8333, 0.4789], ["Si", 0.1667, 1.0, 0.4789], ["Si", 0.3333, 0.3333, 0.4789], ["Si", 0.5, 0.6667, 0.4789], ["Si", 0.5, 0.1667, 0.4789], ["Si", 0.6667, 0.5, 0.4789], ["Si", 0.8333, 0.8333, 0.4789], ["Si", 0.6667, 1.0, 0.4789], ["Si", 0.8333, 0.3333, 0.4789], ["Si", 0.0, 0.6667, 0.4789], ["Si", 0.0, 0.1667, 0.4789], ["C", 0.1667, 0.6667, 0.4654], ["C", 0.3333, 0.0, 0.4654], ["C", 0.1667, 0.1667, 0.4654], ["C", 0.3333, 0.5, 0.4654], ["C", 0.5, 0.8333, 0.4654], ["C", 0.5, 0.3333, 0.4654], ["C", 0.6667, 0.6667, 0.4654], ["C", 0.8333, 0.0, 0.4654], ["C", 0.6667, 0.1667, 0.4654], ["C", 0.8333, 0.5, 0.4654], ["C", 0.0, 0.8333, 0.4654], ["C", 0.0, 0.3333, 0.4654], ["Si", 0.1667, 0.6667, 0.425], ["Si", 0.3333, 0.0, 0.425], ["Si", 0.1667, 0.1667, 0.425], ["Si", 0.3333, 0.5, 0.425], ["Si", 0.5, 0.8333, 0.425], ["Si", 0.5, 0.3333, 0.425], ["Si", 0.6667, 0.6667, 0.425], ["Si", 0.8333, 0.0, 0.425], ["Si", 0.6667, 0.1667, 0.425], ["Si", 0.8333, 0.5, 0.425], ["Si", 0.0, 0.8333, 0.425], ["Si", 0.0, 0.3333, 0.425], ["C", 1.0, 0.5, 0.4116], ["C", 0.1667, 0.8333, 0.4116], ["C", 0.0, 0.0, 0.4116], ["C", 0.1667, 0.3333, 0.4116], ["C", 0.3333, 0.6667, 0.4116], ["C", 0.3333, 0.1667, 0.4116], ["C", 0.5, 0.5, 0.4116], ["C", 0.6667, 0.8333, 0.4116], ["C", 0.5, 1.0, 0.4116], ["C", 0.6667, 0.3333, 0.4116], ["C", 0.8333, 0.6667, 0.4116], ["C", 0.8333, 0.1667, 0.4116], ["Si", 1.0, 0.5, 0.3711], ["Si", 0.1667, 0.8333, 0.3711], ["Si", 0.0, 0.0, 0.3711], ["Si", 0.1667, 0.3333, 0.3711], ["Si", 0.3333, 0.6667, 0.3711], ["Si", 0.3333, 0.1667, 0.3711], ["Si", 0.5, 0.5, 0.3711], ["Si", 0.6667, 0.8333, 0.3711], ["Si", 0.5, 1.0, 0.3711], ["Si", 0.6667, 0.3333, 0.3711], ["Si", 0.8333, 0.6667, 0.3711], ["Si", 0.8333, 0.1667, 0.3711], ["C", 0.1667, 0.6667, 0.3576], ["C", 0.3333, 0.0, 0.3576], ["C", 0.1667, 0.1667, 0.3576], ["C", 0.3333, 0.5, 0.3576], ["C", 0.5, 0.8333, 0.3576], ["C", 0.5, 0.3333, 0.3576], ["C", 0.6667, 0.6667, 0.3576], ["C", 0.8333, 0.0, 0.3576], ["C", 0.6667, 0.1667, 0.3576], ["C", 0.8333, 0.5, 0.3576], ["C", 0.0, 0.8333, 0.3576], ["C", 0.0, 0.3333, 0.3576], ["H", 0.1667, 0.6667, 0.3347], ["H", 0.3333, 0.0, 0.3347], ["H", 0.1667, 0.1667, 0.3347], ["H", 0.3333, 0.5, 0.3347], ["H", 0.5, 0.8333, 0.3347], ["H", 0.5, 0.3333, 0.3347], ["H", 0.6667, 0.6667, 0.3347], ["H", 0.8333, 0.0, 0.3347], ["H", 0.6667, 0.1667, 0.3347], ["H", 0.8333, 0.5, 0.3347], ["H", 0.0, 0.8333, 0.3347], ["H", 0.0, 0.3333, 0.3347], ["Si", 0.9972, 0.5031, 0.0009], ["Si", 0.1634, 0.8324, 0.0008], ["Si", 0.9988, 0.0008, 0.9999], ["Si", 0.1668, 0.3364, 0.9998], ["Si", 0.3319, 0.6685, 0.0008], ["Si", 0.337, 0.1731, 0.9978], ["Si", 0.4976, 0.4994, 0.0004], ["Si", 0.6687, 0.8339, 0.9996], ["Si", 0.4979, 0.999, 0.9999], ["Si", 0.6671, 0.334, 0.9995], ["Si", 0.8313, 0.6671, 0.0011], ["Si", 0.8369, 0.1688, 0.9994], ["C", 0.1653, 0.6679, 0.0144], ["C", 0.3318, 0.0022, 0.0125], ["C", 0.1674, 0.1682, 0.0123], ["C", 0.3318, 0.5014, 0.0136], ["C", 0.5017, 0.8345, 0.0131], ["C", 0.5004, 0.3343, 0.0136], ["C", 0.665, 0.6667, 0.0134], ["C", 0.8335, 0.0011, 0.0135], ["C", 0.667, 0.1655, 0.0126], ["C", 0.8311, 0.5012, 0.0141], ["C", 0.9987, 0.8345, 0.0137], ["C", 0.0005, 0.3366, 0.0132], ["Si", 0.1663, 0.6668, 0.0543], ["Si", 0.3331, 0.001, 0.0534], ["Si", 0.1671, 0.1669, 0.0533], ["Si", 0.3328, 0.5, 0.0539], ["Si", 0.5008, 0.8339, 0.0537], ["Si", 0.4999, 0.3332, 0.0537], ["Si", 0.6662, 0.6665, 0.0539], ["Si", 0.8332, 0.0003, 0.0538], ["Si", 0.6667, 0.1662, 0.0534], ["Si", 0.8326, 0.5001, 0.0542], ["Si", 0.9999, 0.8337, 0.0541], ["Si", 0.0002, 0.3339, 0.0538], ["C", 0.1667, 0.5, 0.0673], ["C", 0.3333, 0.8333, 0.0673], ["C", 0.1667, 1.0, 0.0673], ["C", 0.3333, 0.3333, 0.0673], ["C", 0.5, 0.6667, 0.0673], ["C", 0.5, 0.1667, 0.0673], ["C", 0.6667, 0.5, 0.0673], ["C", 0.8333, 0.8333, 0.0673], ["C", 0.6667, 1.0, 0.0673], ["C", 0.8333, 0.3333, 0.0673], ["C", 0.0, 0.6667, 0.0673], ["C", 0.0, 0.1667, 0.0673], ["Si", 0.1667, 0.5, 0.1078], ["Si", 0.3333, 0.8333, 0.1078], ["Si", 0.1667, 1.0, 0.1078], ["Si", 0.3333, 0.3333, 0.1078], ["Si", 0.5, 0.6667, 0.1078], ["Si", 0.5, 0.1667, 0.1078], ["Si", 0.6667, 0.5, 0.1078], ["Si", 0.8333, 0.8333, 0.1078], ["Si", 0.6667, 1.0, 0.1078], ["Si", 0.8333, 0.3333, 0.1078], ["Si", 0.0, 0.6667, 0.1078], ["Si", 0.0, 0.1667, 0.1078], ["C", 0.1667, 0.6667, 0.1213], ["C", 0.3333, 0.0, 0.1213], ["C", 0.1667, 0.1667, 0.1213], ["C", 0.3333, 0.5, 0.1213], ["C", 0.5, 0.8333, 0.1213], ["C", 0.5, 0.3333, 0.1213], ["C", 0.6667, 0.6667, 0.1213], ["C", 0.8333, 0.0, 0.1213], ["C", 0.6667, 0.1667, 0.1213], ["C", 0.8333, 0.5, 0.1213], ["C", 0.0, 0.8333, 0.1213], ["C", 0.0, 0.3333, 0.1213], ["Si", 0.1667, 0.6667, 0.1617], ["Si", 0.3333, 0.0, 0.1617], ["Si", 0.1667, 0.1667, 0.1617], ["Si", 0.3333, 0.5, 0.1617], ["Si", 0.5, 0.8333, 0.1617], ["Si", 0.5, 0.3333, 0.1617], ["Si", 0.6667, 0.6667, 0.1617], ["Si", 0.8333, 0.0, 0.1617], ["Si", 0.6667, 0.1667, 0.1617], ["Si", 0.8333, 0.5, 0.1617], ["Si", 0.0, 0.8333, 0.1617], ["Si", 0.0, 0.3333, 0.1617], ["C", 1.0, 0.5, 0.1751], ["C", 0.1667, 0.8333, 0.1751], ["C", 0.0, 0.0, 0.1751], ["C", 0.1667, 0.3333, 0.1751], ["C", 0.3333, 0.6667, 0.1751], ["C", 0.3333, 0.1667, 0.1751], ["C", 0.5, 0.5, 0.1751], ["C", 0.6667, 0.8333, 0.1751], ["C", 0.5, 1.0, 0.1751], ["C", 0.6667, 0.3333, 0.1751], ["C", 0.8333, 0.6667, 0.1751], ["C", 0.8333, 0.1667, 0.1751], ["Si", 1.0, 0.5, 0.2156], ["Si", 0.1667, 0.8333, 0.2156], ["Si", 0.0, 0.0, 0.2156], ["Si", 0.1667, 0.3333, 0.2156], ["Si", 0.3333, 0.6667, 0.2156], ["Si", 0.3333, 0.1667, 0.2156], ["Si", 0.5, 0.5, 0.2156], ["Si", 0.6667, 0.8333, 0.2156], ["Si", 0.5, 1.0, 0.2156], ["Si", 0.6667, 0.3333, 0.2156], ["Si", 0.8333, 0.6667, 0.2156], ["Si", 0.8333, 0.1667, 0.2156], ["C", 0.1667, 0.6667, 0.2291], ["C", 0.3333, 0.0, 0.2291], ["C", 0.1667, 0.1667, 0.2291], ["C", 0.3333, 0.5, 0.2291], ["C", 0.5, 0.8333, 0.2291], ["C", 0.5, 0.3333, 0.2291], ["C", 0.6667, 0.6667, 0.2291], ["C", 0.8333, 0.0, 0.2291], ["C", 0.6667, 0.1667, 0.2291], ["C", 0.8333, 0.5, 0.2291], ["C", 0.0, 0.8333, 0.2291], ["C", 0.0, 0.3333, 0.2291], ["H", 0.1667, 0.6667, 0.252], ["H", 0.3333, 0.0, 0.252], ["H", 0.1667, 0.1667, 0.252], ["H", 0.3333, 0.5, 0.252], ["H", 0.5, 0.8333, 0.252], ["H", 0.5, 0.3333, 0.252], ["H", 0.6667, 0.6667, 0.252], ["H", 0.8333, 0.0, 0.252], ["H", 0.6667, 0.1667, 0.252], ["H", 0.8333, 0.5, 0.252], ["H", 0.0, 0.8333, 0.252], ["H", 0.0, 0.3333, 0.252], ["O", 0.874, 0.3926, 0.8612], ["O", 0.9842, 0.5182, 0.9663], ["Ta", 0.3573, 0.3694, 0.9352], ["Ta", 0.0055, 0.2073, 0.9347], ["Sm", 0.9629, 0.3672, 0.6509], ["Sm", 0.8228, 0.4903, 0.8203], ["O", 0.5737, 0.298, 0.8002], ["Sm", 0.0422, 0.8508, 0.8457], ["O", 0.0944, 0.245, 0.7909], ["O", 0.1328, 0.4435, 0.7373], ["O", 0.7138, 0.2948, 0.7397], ["Ta", 0.8842, 0.0184, 0.6529], ["O", 0.1333, 0.6835, 0.7676], ["O", 0.8737, 0.0189, 0.9168], ["O", 0.3318, 0.6256, 0.8665], ["O", 0.8544, 0.1693, 0.6223], ["O", 0.581, 0.8612, 0.8681], ["O", 0.2479, 0.2871, 0.7146], ["O", 0.4084, 0.2184, 0.7448], ["O", 0.6883, 0.8324, 0.9646], ["Ta", 0.8009, 0.4373, 0.7052], ["O", 0.3528, 0.1942, 0.9627], ["O", 0.9668, 0.7222, 0.8067], ["O", 0.1387, 0.3645, 0.8508], ["O", 0.509, 0.3653, 0.9128], ["O", 0.4713, 0.685, 0.6693], ["O", 0.3573, 0.1356, 0.6825], ["O", 0.3488, 0.5507, 0.8071], ["O", 0.9856, 0.9931, 0.9646], ["O", 0.6716, 0.3475, 0.6227], ["Sm", 0.1447, 0.4937, 0.7812], ["O", 0.3605, 0.6712, 0.6221], ["O", 0.0351, 0.8937, 0.7547], ["Sm", 0.5332, 0.1837, 0.9336], ["O", 0.8408, 0.6806, 0.9655], ["O", 0.8005, 0.6371, 0.6204], ["Sm", 0.0911, 0.5216, 0.8798], ["O", 0.3582, 0.314, 0.8362], ["O", 0.5021, 0.5034, 0.6215], ["O", 0.703, 0.9833, 0.6696], ["O", 0.8155, 0.5131, 0.9123], ["O", 0.6848, 0.7016, 0.909], ["O", 0.5298, 0.0903, 0.8398], ["Ta", 0.3348, 0.5077, 0.6504], ["O", 0.6775, 0.8579, 0.6216], ["Ta", 0.3154, 0.824, 0.9405], ["O", 0.3373, 0.1443, 0.6237], ["O", 0.2745, 0.0243, 0.8533], ["O", 0.4749, 0.987, 0.9644], ["O", 0.1384, 0.6698, 0.9196], ["O", 0.1726, 0.8482, 0.6221], ["O", 0.1478, 0.7339, 0.8612], ["O", 0.3448, 0.975, 0.9147], ["O", 0.1842, 0.4647, 0.6748], ["O", 0.4298, 0.9253, 0.6724], ["Ta", 0.0619, 0.2933, 0.712], ["O", 0.1695, 0.335, 0.9643], ["O", 0.3674, 0.5179, 0.9137], ["Ta", 0.3966, 0.1644, 0.8258], ["O", 0.7703, 0.534, 0.7748], ["O", 0.809, 0.1299, 0.8404], ["Ta", 0.9625, 0.6369, 0.9381], ["O", 0.8786, 0.5115, 0.6679], ["Ta", 0.679, 0.5145, 0.8838], ["Ta", 0.4258, 0.2991, 0.705], ["O", 0.9835, 0.1389, 0.7352], ["Sm", 0.3744, 0.8975, 0.8711], ["Ta", 0.5328, 0.8606, 0.6504], ["O", 0.0163, 0.0499, 0.837], ["O", 0.4813, 0.9783, 0.6217], ["Ta", 0.7075, 0.2046, 0.8612], ["O", 0.5343, 0.5607, 0.8643], ["O", 0.4803, 0.4925, 0.9659], ["Ta", 0.836, 0.8536, 0.9371], ["O", 0.1789, 0.2183, 0.9192], ["O", 0.2731, 0.0826, 0.7964], ["O", 0.9879, 0.9872, 0.6214], ["O", 0.4368, 0.7941, 0.9148], ["O", 0.6168, 0.3418, 0.682], ["O", 0.1545, 0.8168, 0.9652], ["O", 0.67, 0.3288, 0.9654], ["Ta", 0.9769, 0.707, 0.7646], ["O", 0.9119, 0.6044, 0.7262], ["Ta", 0.0028, 0.2061, 0.8267], ["Ta", 0.6088, 0.3558, 0.7601], ["O", 0.919, 0.9053, 0.6754], ["Ta", 0.3465, 0.4828, 0.8423], ["Ta", 0.3156, 0.9914, 0.653], ["O", 0.8254, 0.6414, 0.8597], ["Ta", 0.5176, 0.7066, 0.8915], ["O", 0.5988, 0.4604, 0.7267], ["O", 0.8999, 0.3313, 0.6998], ["O", 0.9578, 0.4005, 0.8074], ["O", 0.6246, 0.353, 0.8596], ["O", 0.165, 0.8726, 0.6752], ["O", 0.3284, 0.6864, 0.9664], ["Sm", 0.1609, 0.1234, 0.7588], ["O", 0.0067, 0.193, 0.6712], ["O", 0.0164, 0.5271, 0.6198], ["O", 0.7246, 0.6316, 0.6717], ["O", 0.864, 0.1779, 0.9648], ["Sm", 0.9617, 0.7447, 0.6554], ["O", 0.9988, 0.3403, 0.9124], ["O", 0.6468, 0.1406, 0.8973], ["Ta", 0.6367, 0.4763, 0.6494], ["O", 0.189, 0.369, 0.6222], ["O", 0.4338, 0.4182, 0.6699], ["O", 0.9704, 0.8061, 0.9201]]}, "structure_after_r2scan": {"lattice_angstrom": [[9.228, 5.328, 0.0], [-9.228, 5.328, 0.0], [0.0, 0.0, 46.706]], "sites_fractional": [["Si", 0.002, 0.5066, 0.5857], ["Si", 0.1687, 0.8343, 0.587], ["Si", 0.9963, 0.996, 0.5871], ["Si", 0.1687, 0.3375, 0.5869], ["Si", 0.3362, 0.6661, 0.5863], ["Si", 0.3351, 0.1643, 0.5881], ["Si", 0.5, 0.4998, 0.5848], ["Si", 0.6678, 0.8368, 0.5861], ["Si", 0.4983, 0.9982, 0.5863], ["Si", 0.6695, 0.3336, 0.5865], ["Si", 0.8256, 0.6586, 0.5859], ["Si", 0.836, 0.1664, 0.5868], ["C", 0.1718, 0.6702, 0.5731], ["C", 0.3336, 0.0003, 0.573], ["C", 0.1668, 0.1663, 0.5753], ["C", 0.3343, 0.5, 0.5725], ["C", 0.5004, 0.8334, 0.5729], ["C", 0.5003, 0.332, 0.5736], ["C", 0.665, 0.6683, 0.5728], ["C", 0.8343, 0.0004, 0.5727], ["C", 0.6672, 0.1654, 0.5741], ["C", 0.8324, 0.4985, 0.5719], ["C", 0.9976, 0.8291, 0.5743], ["C", 0.0013, 0.3356, 0.5736], ["Si", 0.1681, 0.6677, 0.5328], ["Si", 0.3333, 0.0, 0.5329], ["Si", 0.1666, 0.1666, 0.5337], ["Si", 0.3332, 0.5, 0.5325], ["Si", 0.4998, 0.8332, 0.5327], ["Si", 0.4997, 0.3325, 0.533], ["Si", 0.6664, 0.6673, 0.5326], ["Si", 0.8334, 0.0001, 0.5327], ["Si", 0.6668, 0.1665, 0.5332], ["Si", 0.833, 0.4995, 0.5324], ["Si", 0.9994, 0.8322, 0.5333], ["Si", 0.0001, 0.3335, 0.5331], ["C", 0.1667, 0.5, 0.5195], ["C", 0.3333, 0.8333, 0.5195], ["C", 0.1667, 1.0, 0.5195], ["C", 0.3333, 0.3333, 0.5195], ["C", 0.5, 0.6667, 0.5195], ["C", 0.5, 0.1667, 0.5195], ["C", 0.6667, 0.5, 0.5195], ["C", 0.8333, 0.8333, 0.5195], ["C", 0.6667, 1.0, 0.5195], ["C", 0.8333, 0.3333, 0.5195], ["C", 0.0, 0.6667, 0.5195], ["C", 0.0, 0.1667, 0.5195], ["Si", 0.1667, 0.5, 0.4789], ["Si", 0.3333, 0.8333, 0.4789], ["Si", 0.1667, 1.0, 0.4789], ["Si", 0.3333, 0.3333, 0.4789], ["Si", 0.5, 0.6667, 0.4789], ["Si", 0.5, 0.1667, 0.4789], ["Si", 0.6667, 0.5, 0.4789], ["Si", 0.8333, 0.8333, 0.4789], ["Si", 0.6667, 1.0, 0.4789], ["Si", 0.8333, 0.3333, 0.4789], ["Si", 0.0, 0.6667, 0.4789], ["Si", 0.0, 0.1667, 0.4789], ["C", 0.1667, 0.6667, 0.4654], ["C", 0.3333, 0.0, 0.4654], ["C", 0.1667, 0.1667, 0.4654], ["C", 0.3333, 0.5, 0.4654], ["C", 0.5, 0.8333, 0.4654], ["C", 0.5, 0.3333, 0.4654], ["C", 0.6667, 0.6667, 0.4654], ["C", 0.8333, 0.0, 0.4654], ["C", 0.6667, 0.1667, 0.4654], ["C", 0.8333, 0.5, 0.4654], ["C", 0.0, 0.8333, 0.4654], ["C", 0.0, 0.3333, 0.4654], ["Si", 0.1667, 0.6667, 0.425], ["Si", 0.3333, 0.0, 0.425], ["Si", 0.1667, 0.1667, 0.425], ["Si", 0.3333, 0.5, 0.425], ["Si", 0.5, 0.8333, 0.425], ["Si", 0.5, 0.3333, 0.425], ["Si", 0.6667, 0.6667, 0.425], ["Si", 0.8333, 0.0, 0.425], ["Si", 0.6667, 0.1667, 0.425], ["Si", 0.8333, 0.5, 0.425], ["Si", 0.0, 0.8333, 0.425], ["Si", 0.0, 0.3333, 0.425], ["C", 1.0, 0.5, 0.4116], ["C", 0.1667, 0.8333, 0.4116], ["C", 0.0, 0.0, 0.4116], ["C", 0.1667, 0.3333, 0.4116], ["C", 0.3333, 0.6667, 0.4116], ["C", 0.3333, 0.1667, 0.4116], ["C", 0.5, 0.5, 0.4116], ["C", 0.6667, 0.8333, 0.4116], ["C", 0.5, 1.0, 0.4116], ["C", 0.6667, 0.3333, 0.4116], ["C", 0.8333, 0.6667, 0.4116], ["C", 0.8333, 0.1667, 0.4116], ["Si", 1.0, 0.5, 0.3711], ["Si", 0.1667, 0.8333, 0.3711], ["Si", 0.0, 0.0, 0.3711], ["Si", 0.1667, 0.3333, 0.3711], ["Si", 0.3333, 0.6667, 0.3711], ["Si", 0.3333, 0.1667, 0.3711], ["Si", 0.5, 0.5, 0.3711], ["Si", 0.6667, 0.8333, 0.3711], ["Si", 0.5, 1.0, 0.3711], ["Si", 0.6667, 0.3333, 0.3711], ["Si", 0.8333, 0.6667, 0.3711], ["Si", 0.8333, 0.1667, 0.3711], ["C", 0.1667, 0.6667, 0.3576], ["C", 0.3333, 0.0, 0.3576], ["C", 0.1667, 0.1667, 0.3576], ["C", 0.3333, 0.5, 0.3576], ["C", 0.5, 0.8333, 0.3576], ["C", 0.5, 0.3333, 0.3576], ["C", 0.6667, 0.6667, 0.3576], ["C", 0.8333, 0.0, 0.3576], ["C", 0.6667, 0.1667, 0.3576], ["C", 0.8333, 0.5, 0.3576], ["C", 0.0, 0.8333, 0.3576], ["C", 0.0, 0.3333, 0.3576], ["H", 0.1667, 0.6667, 0.3347], ["H", 0.3333, 0.0, 0.3347], ["H", 0.1667, 0.1667, 0.3347], ["H", 0.3333, 0.5, 0.3347], ["H", 0.5, 0.8333, 0.3347], ["H", 0.5, 0.3333, 0.3347], ["H", 0.6667, 0.6667, 0.3347], ["H", 0.8333, 0.0, 0.3347], ["H", 0.6667, 0.1667, 0.3347], ["H", 0.8333, 0.5, 0.3347], ["H", 0.0, 0.8333, 0.3347], ["H", 0.0, 0.3333, 0.3347], ["Si", 0.9968, 0.5006, 0.0016], ["Si", 0.163, 0.8302, 0.001], ["Si", 0.9979, 0.9986, 0.0001], ["Si", 0.1656, 0.3335, 0.0], ["Si", 0.3313, 0.6661, 0.001], ["Si", 0.3367, 0.1709, 0.998], ["Si", 0.496, 0.4971, 0.0001], ["Si", 0.6677, 0.8315, 0.9999], ["Si", 0.4968, 0.9963, 0.0003], ["Si", 0.667, 0.3335, 0.0002], ["Si", 0.8309, 0.6648, 0.0016], ["Si", 0.835, 0.1661, 0.9998], ["C", 0.1651, 0.6659, 0.0145], ["C", 0.3312, 0.0003, 0.0125], ["C", 0.1667, 0.1659, 0.0123], ["C", 0.3309, 0.4993, 0.0136], ["C", 0.5011, 0.8324, 0.0133], ["C", 0.4998, 0.3332, 0.0136], ["C", 0.6638, 0.664, 0.0133], ["C", 0.8326, 0.9989, 0.0137], ["C", 0.6658, 0.1637, 0.0127], ["C", 0.8313, 0.4998, 0.0146], ["C", 0.9985, 0.8329, 0.0137], ["C", 0.9996, 0.3341, 0.0133], ["Si", 0.1663, 0.6664, 0.0543], ["Si", 0.3329, 0.0006, 0.0535], ["Si", 0.167, 0.1664, 0.0533], ["Si", 0.3326, 0.4996, 0.0539], ["Si", 0.5007, 0.8334, 0.0538], ["Si", 0.4998, 0.3331, 0.0537], ["Si", 0.6658, 0.6657, 0.0539], ["Si", 0.833, 0.9998, 0.0539], ["Si", 0.6664, 0.1657, 0.0535], ["Si", 0.8326, 0.4999, 0.0544], ["Si", 0.9999, 0.8335, 0.0541], ["Si", 0.0001, 0.3335, 0.0539], ["C", 0.1667, 0.5, 0.0673], ["C", 0.3333, 0.8333, 0.0673], ["C", 0.1667, 1.0, 0.0673], ["C", 0.3333, 0.3333, 0.0673], ["C", 0.5, 0.6667, 0.0673], ["C", 0.5, 0.1667, 0.0673], ["C", 0.6667, 0.5, 0.0673], ["C", 0.8333, 0.8333, 0.0673], ["C", 0.6667, 1.0, 0.0673], ["C", 0.8333, 0.3333, 0.0673], ["C", 0.0, 0.6667, 0.0673], ["C", 0.0, 0.1667, 0.0673], ["Si", 0.1667, 0.5, 0.1078], ["Si", 0.3333, 0.8333, 0.1078], ["Si", 0.1667, 1.0, 0.1078], ["Si", 0.3333, 0.3333, 0.1078], ["Si", 0.5, 0.6667, 0.1078], ["Si", 0.5, 0.1667, 0.1078], ["Si", 0.6667, 0.5, 0.1078], ["Si", 0.8333, 0.8333, 0.1078], ["Si", 0.6667, 1.0, 0.1078], ["Si", 0.8333, 0.3333, 0.1078], ["Si", 0.0, 0.6667, 0.1078], ["Si", 0.0, 0.1667, 0.1078], ["C", 0.1667, 0.6667, 0.1213], ["C", 0.3333, 0.0, 0.1213], ["C", 0.1667, 0.1667, 0.1213], ["C", 0.3333, 0.5, 0.1213], ["C", 0.5, 0.8333, 0.1213], ["C", 0.5, 0.3333, 0.1213], ["C", 0.6667, 0.6667, 0.1213], ["C", 0.8333, 0.0, 0.1213], ["C", 0.6667, 0.1667, 0.1213], ["C", 0.8333, 0.5, 0.1213], ["C", 0.0, 0.8333, 0.1213], ["C", 0.0, 0.3333, 0.1213], ["Si", 0.1667, 0.6667, 0.1617], ["Si", 0.3333, 0.0, 0.1617], ["Si", 0.1667, 0.1667, 0.1617], ["Si", 0.3333, 0.5, 0.1617], ["Si", 0.5, 0.8333, 0.1617], ["Si", 0.5, 0.3333, 0.1617], ["Si", 0.6667, 0.6667, 0.1617], ["Si", 0.8333, 0.0, 0.1617], ["Si", 0.6667, 0.1667, 0.1617], ["Si", 0.8333, 0.5, 0.1617], ["Si", 0.0, 0.8333, 0.1617], ["Si", 0.0, 0.3333, 0.1617], ["C", 1.0, 0.5, 0.1751], ["C", 0.1667, 0.8333, 0.1751], ["C", 0.0, 0.0, 0.1751], ["C", 0.1667, 0.3333, 0.1751], ["C", 0.3333, 0.6667, 0.1751], ["C", 0.3333, 0.1667, 0.1751], ["C", 0.5, 0.5, 0.1751], ["C", 0.6667, 0.8333, 0.1751], ["C", 0.5, 1.0, 0.1751], ["C", 0.6667, 0.3333, 0.1751], ["C", 0.8333, 0.6667, 0.1751], ["C", 0.8333, 0.1667, 0.1751], ["Si", 1.0, 0.5, 0.2156], ["Si", 0.1667, 0.8333, 0.2156], ["Si", 0.0, 0.0, 0.2156], ["Si", 0.1667, 0.3333, 0.2156], ["Si", 0.3333, 0.6667, 0.2156], ["Si", 0.3333, 0.1667, 0.2156], ["Si", 0.5, 0.5, 0.2156], ["Si", 0.6667, 0.8333, 0.2156], ["Si", 0.5, 1.0, 0.2156], ["Si", 0.6667, 0.3333, 0.2156], ["Si", 0.8333, 0.6667, 0.2156], ["Si", 0.8333, 0.1667, 0.2156], ["C", 0.1667, 0.6667, 0.2291], ["C", 0.3333, 0.0, 0.2291], ["C", 0.1667, 0.1667, 0.2291], ["C", 0.3333, 0.5, 0.2291], ["C", 0.5, 0.8333, 0.2291], ["C", 0.5, 0.3333, 0.2291], ["C", 0.6667, 0.6667, 0.2291], ["C", 0.8333, 0.0, 0.2291], ["C", 0.6667, 0.1667, 0.2291], ["C", 0.8333, 0.5, 0.2291], ["C", 0.0, 0.8333, 0.2291], ["C", 0.0, 0.3333, 0.2291], ["H", 0.1667, 0.6667, 0.252], ["H", 0.3333, 0.0, 0.252], ["H", 0.1667, 0.1667, 0.252], ["H", 0.3333, 0.5, 0.252], ["H", 0.5, 0.8333, 0.252], ["H", 0.5, 0.3333, 0.252], ["H", 0.6667, 0.6667, 0.252], ["H", 0.8333, 0.0, 0.252], ["H", 0.6667, 0.1667, 0.252], ["H", 0.8333, 0.5, 0.252], ["H", 0.0, 0.8333, 0.252], ["H", 0.0, 0.3333, 0.252], ["O", 0.8844, 0.3762, 0.8622], ["O", 0.9841, 0.5126, 0.9668], ["Ta", 0.3506, 0.3584, 0.9356], ["Ta", 0.0003, 0.1911, 0.936], ["Sm", 0.9737, 0.3655, 0.6507], ["Sm", 0.8342, 0.4803, 0.8215], ["O", 0.5975, 0.2821, 0.8001], ["Sm", 0.0404, 0.8491, 0.8481], ["O", 0.1146, 0.2496, 0.7893], ["O", 0.1701, 0.4345, 0.7351], ["O", 0.7457, 0.3008, 0.7419], ["Ta", 0.8565, 0.0042, 0.6515], ["O", 0.1337, 0.6816, 0.7684], ["O", 0.8678, 0.0054, 0.917], ["O", 0.347, 0.6231, 0.8637], ["O", 0.8479, 0.1634, 0.6217], ["O", 0.5977, 0.8507, 0.8703], ["O", 0.255, 0.255, 0.7106], ["O", 0.4283, 0.2201, 0.7448], ["O", 0.6854, 0.8273, 0.9648], ["Ta", 0.8171, 0.446, 0.7042], ["O", 0.3533, 0.1909, 0.9629], ["O", 0.9669, 0.7178, 0.8081], ["O", 0.1571, 0.3535, 0.85], ["O", 0.5036, 0.3574, 0.9129], ["O", 0.4802, 0.6745, 0.6679], ["O", 0.4118, 0.123, 0.6847], ["O", 0.3731, 0.5525, 0.8059], ["O", 0.9838, 0.99, 0.9646], ["O", 0.6744, 0.3426, 0.6216], ["Sm", 0.1703, 0.4989, 0.7786], ["O", 0.3565, 0.6628, 0.6219], ["O", 0.0307, 0.8885, 0.7556], ["Sm", 0.5465, 0.1819, 0.9331], ["O", 0.8402, 0.6762, 0.9658], ["O", 0.7912, 0.6302, 0.6204], ["Sm", 0.1085, 0.5102, 0.8817], ["O", 0.3875, 0.3165, 0.8317], ["O", 0.4978, 0.497, 0.6207], ["O", 0.676, 0.9878, 0.6679], ["O", 0.8106, 0.4957, 0.9137], ["O", 0.6796, 0.6866, 0.9113], ["O", 0.5397, 0.0768, 0.8393], ["Ta", 0.3434, 0.4992, 0.6497], ["O", 0.6677, 0.8532, 0.6215], ["Ta", 0.3146, 0.8192, 0.9411], ["O", 0.3421, 0.151, 0.6232], ["O", 0.2851, 0.025, 0.8531], ["O", 0.4744, 0.9811, 0.9647], ["O", 0.1356, 0.6639, 0.9206], ["O", 0.175, 0.8477, 0.6221], ["O", 0.1493, 0.7222, 0.8611], ["O", 0.3465, 0.9682, 0.9148], ["O", 0.196, 0.4458, 0.6753], ["O", 0.36, 0.8597, 0.6676], ["Ta", 0.0701, 0.2819, 0.7102], ["O", 0.1665, 0.3279, 0.9644], ["O", 0.3487, 0.4988, 0.9123], ["Ta", 0.4114, 0.1537, 0.8248], ["O", 0.7694, 0.5331, 0.7758], ["O", 0.816, 0.1183, 0.8385], ["Ta", 0.9588, 0.6269, 0.9386], ["O", 0.9428, 0.5405, 0.6736], ["Ta", 0.6764, 0.4969, 0.8848], ["Ta", 0.4442, 0.2868, 0.7038], ["O", 0.9904, 0.1329, 0.7347], ["Sm", 0.3826, 0.8876, 0.8709], ["Ta", 0.5113, 0.8482, 0.6497], ["O", 0.029, 0.0539, 0.8333], ["O", 0.484, 0.9814, 0.6215], ["Ta", 0.7174, 0.1884, 0.8613], ["O", 0.536, 0.5451, 0.866], ["O", 0.4762, 0.4881, 0.9654], ["Ta", 0.8313, 0.842, 0.9379], ["O", 0.1738, 0.2025, 0.9201], ["O", 0.2949, 0.0684, 0.7949], ["O", 0.9754, 0.979, 0.6219], ["O", 0.4252, 0.7764, 0.9141], ["O", 0.6468, 0.3369, 0.6779], ["O", 0.1548, 0.8137, 0.9653], ["O", 0.6745, 0.3337, 0.9661], ["Ta", 0.9762, 0.7042, 0.7658], ["O", 0.9156, 0.6063, 0.7283], ["Ta", 0.0129, 0.2113, 0.8241], ["Ta", 0.6278, 0.3478, 0.7605], ["O", 0.8575, 0.8685, 0.6732], ["Ta", 0.3608, 0.4747, 0.8405], ["Ta", 0.3113, 0.999, 0.6516], ["O", 0.8238, 0.6267, 0.8613], ["Ta", 0.5169, 0.6926, 0.8924], ["O", 0.6222, 0.4434, 0.7235], ["O", 0.9149, 0.33, 0.7012], ["O", 0.9784, 0.3881, 0.8081], ["O", 0.6325, 0.3361, 0.8613], ["O", 0.1513, 0.9474, 0.6719], ["O", 0.3286, 0.6815, 0.9665], ["Sm", 0.1761, 0.1215, 0.7576], ["O", 0.9929, 0.1693, 0.6714], ["O", 0.0064, 0.5291, 0.6194], ["O", 0.7377, 0.5971, 0.6742], ["O", 0.8579, 0.1705, 0.9651], ["Sm", 0.9649, 0.7478, 0.6552], ["O", 0.9921, 0.3232, 0.9138], ["O", 0.6541, 0.1185, 0.8969], ["Ta", 0.6358, 0.4652, 0.6473], ["O", 0.1852, 0.3664, 0.622], ["O", 0.4414, 0.4007, 0.6687], ["O", 0.9661, 0.7953, 0.92]]}, "definitions": "The barrier for holes is the channel's valence edge less the insulator's, and that for electrons is the insulator's conduction edge less the channel's. By our own rule, the glass's valence edge passes over one filled level for every 20 anions, which in oxides usually puts it 0.2 to 0.7 eV under the highest, and with nitrogen can put it further. Its conduction edge passes over up to as many empty levels that are spread over fewer than ten atoms.", "run_times": ["r²SCAN and HSE06 on the channel's crystal in our DFT code (8 atoms): 8 s on 16 vCPUs (Intel Xeon).", "melt, quench and vibrations of the glass with PET-MAD, 6 runs (96 atoms): 1,750 to 2,171 s each on 4 vCPUs (AMD EPYC).", "r²SCAN relaxation of the glass in our DFT code, 6 runs (96 atoms): 201 to 700 s each on 16 vCPUs (AMD EPYC, Intel Xeon).", "levels of the glass in our DFT code, once with HSE06 and twice with dielectric-dependent PBE0, 6 runs (96 atoms): 224 to 387 s each on 16 vCPUs (AMD EPYC).", "melt and quench of the insulator on the channel with PET-MAD, 10 runs (276 atoms): 1,182 to 1,831 s each on 16 vCPUs (AMD EPYC).", "r²SCAN relaxation of the stack in our DFT code, 10 runs (372 atoms): 240 to 470 s each on 16 vCPUs (AMD EPYC, Intel Xeon)."]}